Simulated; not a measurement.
{"formula": "SrCu6Ga4", "space_group": "P-6m2", "property": "electric field gradients and quadrupole couplings", "method": {"name": "r²SCAN", "program": "dft", "known_error": "In our tests on 74 crystals, 83 quadrupole couplings of various elements lay typically 10% from the measured ones, and within 25% four times in five, though small ones can be far off."}, "notes": ["The gradients are for atoms at rest. Vzz is the tensor's principal value of largest size. A coupling is the size of eQVzz/h, for the isotope's tabulated quadrupole moment Q (Stone, IAEA, INDC(NDS)-0833, 2021). A site's number counts its element's sites in the structure's order."], "caution": "Some of these results are doubtful; see the notes after them.", "structure": {"cell": {"a": 6.914, "c": 4.089}, "sites": [["Sr", "1a", 0, 0, 0], ["Cu", "3j", 0.5407, 0.4593, 0], ["Cu", "3k", 0.2119, 0.7881, 0.5], ["Ga", "1c", "1/3", "2/3", 0], ["Ga", "3k", 0.7999, 0.2001, 0.5]], "relaxed_in": "r²SCAN", "starting_structure": "a calculated one from the Alexandria database"}, "values": {"sites": {"Sr": {"Vzz_1e21_V_per_m2": -1.16, "asymmetry": 0.0, "isotope": "87Sr", "quadrupole_coupling_size_MHz": 8.57, "highest_NQR_line_MHz": 1.43}, "Cu1": {"Vzz_1e21_V_per_m2": 0.57, "asymmetry": 0.05, "Vzz_axis": "along c", "isotope": "63Cu", "quadrupole_coupling_size_MHz": 3.03, "highest_NQR_line_MHz": 1.51}, "Cu2": {"Vzz_1e21_V_per_m2": -2.82, "asymmetry": 0.29, "Vzz_axis": "at right angles to c", "isotope": "63Cu", "quadrupole_coupling_size_MHz": 15.0, "highest_NQR_line_MHz": 7.6}, "Ga1": {"Vzz_1e21_V_per_m2": -4.41, "asymmetry": 0.0, "isotope": "69Ga", "quadrupole_coupling_size_MHz": 18.2, "highest_NQR_line_MHz": 9.11}, "Ga2": {"Vzz_1e21_V_per_m2": 2.87, "asymmetry": 0.1, "isotope": "69Ga", "quadrupole_coupling_size_MHz": 11.9, "highest_NQR_line_MHz": 5.94}}}, "ground_state": {"method": "r²SCAN", "program": "dft", "energy_above_hull_meV_per_atom": 86, "magnetic_order": "none"}, "notes_on_the_results": {"notes": ["At Cu1, a coarser mesh of k-points changes the gradient by 7%.", "At Cu2, a coarser mesh of k-points changes the gradient by 9%.", "By Löwdin's projections, Cu1's d orbitals hold 9.72 electrons, and dxy + dx²−y² − (dxz + dyz)/2 − dz² is +0.02, with z along the axis of Vzz; Cu2's d orbitals hold 9.72 electrons, and dxy + dx²−y² − (dxz + dyz)/2 − dz² is +0.02, with z along the axis of Vzz. These counts move charge from anions to cations, so they compare only between sites with like neighbours, and to about 0.03 electron. A positive imbalance makes Vzz more positive, but uneven p orbitals, which aren't counted, often outweigh it.", "At Sr, Ga1 and Ga2, a coarser mesh of k-points may change the gradient by up to a quarter, or by 0.04 × 10²¹ V/m² where it is small."]}, "run_times": {"this_property": ["r²SCAN single point with electric field gradients, 2 runs (11 atoms): 52 s (588 k-points) and 94 s (1,296 k-points) on 4 vCPUs (Intel Xeon).", "r²SCAN single point (11 atoms, 588 k-points): 70 s on 4 vCPUs (Intel Xeon).", "Together these used 14 vCPU-minutes."]}}